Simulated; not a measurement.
{"formula": "TlMnGeCl6", "space_group": "P312", "property": "magnetic ground state among collinear orders", "method": {"name": "r²SCAN+U+rVV10 (U = 1.7 eV on Mn)", "program": "dft", "known_error": "On oxides and halides with a U in our tests, it told rightly whether a magnet has a net moment or is an antiferromagnet in 158 of 184, missed measured ordered moments by 0.3 μB on average, and gave an order to 10 of 11 that really have none. Its competing phases and elements may have used any of our builds. Put on one zero, their energies agreed within 0.13 meV per atom in nine of ten, but about one magnetic run in fifty ended in another state."}, "notes": ["The moments are spins alone, and a site's is that within a sphere whose radius is about 0.4 of its atom's shortest bond.", "The values with spin–orbit coupling rest on a further run, with no atom moved and the spins started along c. All the others leave it out.", "In our tests on five chlorides and bromides, the gap in r²SCAN with a U was up to 1.5 eV too narrow."], "caution": "Some of these results are doubtful; see the notes after them.", "values": {"magnetic_order": "antiferromagnetic", "kind_of_order_is_decided_in_this_method": true, "net_moment_μB_per_formula_unit": 0.0, "site_moments_μB": {"Mn": [4.46, -4.46], "Ge": [0.25, -0.25], "Cl": [0.06, -0.06]}, "with_spin_orbit": {"sizes_of_spin_moments_μB": {"Mn": 4.46, "Ge": 0.24}}, "without_it_on_the_same_k_points": {"sizes_of_spin_moments_μB": {"Mn": 4.46, "Ge": 0.25}}, "list_of_orders": [{"order": "the ground state's order (spins opposed in none of the Mn–Mn pairs at 6.47 Å and all at 6.89 Å)", "energy_meV_per_magnetic_atom": -4.2}, {"order": "parallel spins", "energy_meV_per_magnetic_atom": 0}, {"order": "spins opposed in 2/3 of the Mn–Mn pairs at 6.47 Å and all at 6.89 Å", "energy_meV_per_magnetic_atom": 24}, {"order": "spins opposed in 2/3 of the Mn–Mn pairs at 6.47 Å and none at 6.89 Å", "energy_meV_per_magnetic_atom": 28}]}, "structure": {"cell": {"a": 6.475, "c": 6.894}, "sites": [["Tl", "1a", 0, 0, 0], ["Mn", "1d", "1/3", "2/3", 0.5], ["Ge", "1f", "2/3", "1/3", 0.5], ["Cl", "6l", 0.3732, 0.0073, 0.2933]], "relaxed_in": "r²SCAN+U+rVV10 (U = 1.7 eV on Mn)", "starting_structure": "a calculated one from the Alexandria database"}, "ground_state": {"method": "r²SCAN+U+rVV10", "program": "dft", "energy_above_hull_meV_per_atom": 123}, "notes_on_the_results": {"notes": ["By their coarse meshes of k-points, the list's energies can be several meV off.", "The crystal's relaxation began in space group C2 with 9 atoms in the primitive cell, and ended within 0.03 Å of the higher symmetry of space group P312.", "Spins are parallel out to 6.47 Å, and opposed in all of the Mn–Mn pairs at 6.89 Å and in all at 9.46 Å. The spins form alternating (001) layers, 6.9 Å apart. With its spins parallel, the net moment is 4.00 μB per formula unit, which counts the spin outside the spheres too.", "This is the lowest state found from 20 collinear starts. The list's distances and energies, per Mn, are from rougher runs with fewer k-points, on one structure close to the final one. With the two compared states relaxed and with the full k-points, this state lies 4.1 meV per Mn below parallel spins.", "The electrons with a U may settle in several states, and this is the lowest that a search found in this cell."]}}